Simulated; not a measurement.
{"formula": "ZrCu3Al2", "space_group": "P6/mmm", "property": "plasma frequency and Fermi velocity", "method": {"name": "r²SCAN", "program": "The DFT code and BoltzTraP2 26.3.1", "known_error": "In our tests on 28 metals, its plasma frequencies missed the measured ones by 13% in the median and were mostly too high, most of all in the magnets Fe and FeSn, at 1.7 and 2.6 times the measured."}, "notes": ["BoltzTraP2 interpolated the bands from 189 irreducible k-points. The sums over the Fermi surface are at 300 K, without spin–orbit coupling. The plasma frequency is Drude's, unscreened. All electrons are taken to have one mean free path λ, which isn't calculated. Correlations that make electrons heavier are left out.", "These are the figures of the magnetic order that is given, and can change much with that order."], "caution": "The crystal's structure or ground state is in some doubt; see the notes after the results.", "values": {"plasma_frequency_eV": 4.2, "rms_fermi_velocity_1e5_m_per_s": 4.76, "resistivity_times_mean_free_path_1e-16_ohm_m2": 14.5, "lowest_plasma_frequency_eV": 4.18, "highest_plasma_frequency_eV": 4.24, "resistivity_times_mean_free_path_along_best_axis_1e-16_ohm_m2": 14.2, "resistivity_times_mean_free_path_along_worst_axis_1e-16_ohm_m2": 14.9, "spin_polarisation_of_current_percent": -8}, "structure": {"cell": {"a": 5.089, "c": 3.919}, "sites": [["Zr", "1a", 0, 0, 0], ["Cu", "3g", 0.5, 0, 0.5], ["Al", "2c", "1/3", "2/3", 0]], "relaxed_in": "r²SCAN", "starting_structure": "a calculated one from the Alexandria database"}, "ground_state": {"method": "r²SCAN", "program": "dft", "energy_above_hull_meV_per_atom": 90, "magnetic_order": "ferromagnetic"}, "notes_on_the_results": {"notes": ["The plasma frequency is 4.18 eV in the ab plane and 4.24 along c, with a root mean square of 4.20.", "The resistivity times λ is 14.2 × 10⁻¹⁶ Ω m² in the ab plane and 14.9 along c, with a harmonic mean of 14.5.", "The mean plasma frequency is 2.85 eV for the majority spin and 3.09 eV for the minority spin, which add in squares. In these sums the two spins have 0.21 and 0.23 states per eV and atom, with root-mean-square velocities of 4.64 and 4.87 × 10⁵ m/s. With one relaxation time, the current's spin polarisation is 8%, in favour of the minority spin.", "The remaining notes are on the crystal's structure and ground state.", "DFT often gives a metal weak moments that the real one lacks, so this one's may not be real."]}, "run_times": {"this_property": ["r²SCAN single point with band energies (6 atoms, 1,300 k-points, bands at 84 k-points, spin-polarised): 31 s on 4 vCPUs (Intel Xeon).", "r²SCAN single point with band energies, 2 runs (6 atoms, 1,300 k-points, spin-polarised): 8 s (bands at 320 k-points) and 13 s (bands at 189 k-points) on 16 vCPUs.", "BoltzTraP2, band interpolation and Boltzmann transport, 2 runs (6 atoms, 10 bands): 15 s (84 irreducible k-points) and 16 s (189 irreducible k-points) on 4 vCPUs (AMD EPYC).", "Together these used 9.7 vCPU-minutes."]}}